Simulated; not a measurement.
{"formula": "CsLiCd2Cl6", "space_group": "C2/c", "property": "relaxed structure and formation energy", "method": {"name": "r²SCAN+rVV10", "program": "dft"}, "notes": ["The hull is built from a list of measured and predicted phases of these elements, in the same method. Most of those were relaxed by a learned potential and then loosely by DFT, which in a few left the potential's cell as it was.", "A label such as Cl1 counts that element's sites, in the structure's order.", "The formation energy is relative to bcc Cs, bcc Li, hcp Cd and Cl₂ molecules.", "Our list of phases has no other structure of this formula, so none was compared.", "The gap of a halide in r²SCAN+rVV10 is typically 25 to 35% too narrow, by our tests."], "caution": "Some of these results are doubtful; see the notes after them.", "values": {"formation_energy_eV_per_atom": -1.67, "energy_above_hull_meV_per_atom": 116, "cohesive_energy_eV_per_atom": 2.96, "band_gap_eV": 4.0, "gap_is_direct": false, "least_direct_gap_eV": 4.09, "density_g_per_cm3": 2.95, "volume_Å3_per_atom": 32.55, "magnetic_order": "none", "dimensions_of_bonding": 3, "is_polar": false, "nearest_neighbours_Å": {"Li–Cl": 2.32, "Cd–Cl": 2.45, "Cs–Cl": 3.39}, "neighbours": {"Cs": "8 Cl (6 at 3.39 to 3.44 and 2 at 4.19 Å) and 2 Li at 4.11 Å [2 more Cl at 4.92 Å]", "Li": "4 Cl (2 at 2.32 and 2 at 2.41 Å) [LiCl₄ tetrahedron, angles 91 to 124°]", "Cd": "5 Cl at 2.45 to 2.72 Å [CdCl₅ trigonal bipyramid]", "Cl1": "1 Li at 2.32 Å, 1 Cd at 2.45 Å and 1 Cs at 3.39 Å", "Cl2": "1 Li at 2.41 Å, 1 Cd at 2.49 Å and 2 Cs at 3.42 and 3.44 Å", "Cl3": "3 Cd (1 at 2.60, 1 at 2.65 and 1 at 2.72 Å) and 1 Cs at 4.19 Å"}, "shortest_distances_of_other_pairs_Å": {"Cd–Cd": 3.97}, "lowest_mixture_of_other_formulas": [{"formula": "CsCdCl3", "space_group": "P6_3/mmc", "share_of_atoms": 0.5, "formation_energy_eV_per_atom": -1.864, "structure_is_from": "the Materials Project"}, {"formula": "CdCl2", "space_group": "R-3m", "share_of_atoms": 0.3, "formation_energy_eV_per_atom": -1.429, "structure_is_from": "the Materials Project"}, {"formula": "LiCl", "space_group": "Fm-3m", "share_of_atoms": 0.2, "formation_energy_eV_per_atom": -2.126, "structure_is_from": "the Materials Project"}], "energy_above_that_mixture_meV_per_atom": 116}, "structure": {"cell": {"a": 11.699, "b": 15.621, "c": 7.721, "beta": 112.67}, "sites": [["Cs", "4e", 0, 0.1037, 0.25], ["Li", "4e", 0, 0.8055, 0.25], ["Cd", "8f", 0.1284, 0.4135, 0.1408], ["Cl", "8f", 0.0908, 0.2643, 0.0365], ["Cl", "8f", 0.1406, 0.0868, 0.7275], ["Cl", "8f", 0.1195, 0.4406, 0.4745]], "relaxed_in": "r²SCAN+rVV10", "before_relaxation": {"source": "a calculated one from the Alexandria database", "space_group": "C2/c", "cell": {"a": 13.579, "b": 14.431, "c": 7.923, "beta": 110.97}, "sites": [["Cs", "4e", 0, 0.1217, 0.25], ["Li", "4e", 0, 0.795, 0.25], ["Cd", "8f", 0.1832, 0.4231, 0.163], ["Cl", "8f", 0.1018, 0.2747, 0.0271], ["Cl", "8f", 0.1202, 0.088, 0.7074], ["Cl", "8f", 0.1353, 0.4413, 0.4479]]}}, "notes_on_the_results": {"notes": ["DFT reaches this structure both by itself and after a learned potential has taken the relaxation's first steps. No distortion of lower symmetry was looked for, except any that an order of spins or orbitals brings, so the crystal may be unstable against one.", "The crystal's relaxation moved far from the starting structure.", "Through its 4 Cl, Li shares corners with 4 Cd. Through its 5 Cl, Cd shares edges with 2 Cd, and corners with 2 Li and 2 Cd (Cd–Cl–Cd 128°). That count leaves out Cs.", "No moments survive from a start with parallel spins.", "The band gap is indirect, from a point near k = (0.43, 0, −0.02) to Γ. At their nearest, the two edges' k-points lie 0.25 Å⁻¹ apart. The least direct gap lies at Γ. Here k is in the reciprocal axes of the conventional cell."], "on_the_method": {"known_error": "On compounds with a large volume per atom in our tests, it missed measured formation enthalpies by 0.06 eV per atom and volumes by 1.7% on average. Its competing phases and elements may have used any of our builds. Put on one zero, their energies agreed within 0.13 meV per atom in nine of ten, but about one magnetic run in fifty ended in another state."}}, "run_times": {"relaxation_and_ground_state": ["The learned potential PET-MAD, first guess at the structure, which DFT may not use (20 atoms): 11 s on 4 vCPUs (AMD EPYC).", "r²SCAN+rVV10 single point, 3 runs (20 atoms): from 12 s (12 k-points, spin-polarised) to 14 s (18 k-points, spin-polarised) on 16 vCPUs (Intel Xeon), summing to 38 s.", "r²SCAN+rVV10 relaxation, 3 runs (20 atoms): from 8 s (12 k-points, 2 steps) to 17 s (12 k-points, 11 steps) on 16 vCPUs (Intel Xeon), summing to 39 s.", "r²SCAN+rVV10 single point with band energies, 2 runs (20 atoms, 18 k-points): 30 s (bands at 61 k-points) and 46 s (bands at 16 k-points) on 16 vCPUs (Intel Xeon).", "Together these used 42 vCPU-minutes."]}}